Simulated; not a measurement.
{"formula": "Na3UV2S6", "space_group": "C2/m", "property": "orbital make-up of the electronic states", "method": {"name": "r²SCAN, with Löwdin's projections of the states", "program": "our DFT code", "known_error": "In our tests on 61 crystals, our DFT code and VASP agreed within 0.05 eV on a centre and 1 point on a share nine times in ten, but another choice of orbitals often changes a share by 10 to 60% of itself, and typically moves a centre by 0.1 eV, or by 0.3 for an early metal's d and 0.7 for a metal's p."}, "notes": ["Our DFT code projects the states on free atoms' orbitals, made orthogonal by Löwdin's method, and our own script averages over energy, so counts and shares are approximate.", "A shell's centre is the mean energy of the middle 80% of its filled states, over all its element's atoms, and its marks are the means around their 10% and 90% points. Its count includes its share of the bonds, so a formally empty shell has one too.", "In reality the 5f states of U are much changed by spin–orbit coupling and by correlation, which are left out, so their figures are only a rough guide.", "The shares of the highest filled and the lowest empty state are means over any states that are degenerate with them. Those within 0.3 eV can differ, since a flatter band nearby can outweigh that state.", "The rest of the states lies in shells that aren't named, such as most elements' outer s, or in no orbital, as between the atoms. Most metals' empty p shells aren't projected on, so their neighbours' counts and shares take in part of that weight.", "The d shell of U is wide enough to take in part of the neighbours' states, so its weight in the filled states can be too high.", "The remaining notes are on the crystal's structure and ground state.", "A partly filled 5f shell has several states in r²SCAN, and a calculation can end in one that is up to 0.1 eV per atom above the lowest, with another gap and another ranking of the magnetic orders.", "The ground state's moments on uranium are the spins alone, without the orbital moments that spin–orbit coupling brings. The real moments on uranium, and their order, may be quite different, or they may vanish.", "r²SCAN puts the filled 5f levels of uranium too high and the empty ones too low, so the real gap may be much wider than r²SCAN's.", "r²SCAN can choose the wrong magnetic order, or give one to a crystal that really has none."], "caution": "The crystal's structure or ground state is in some doubt; see the notes after the results.", "values": {"filled_shells": {"U 6d": {"electrons_per_atom": 2.6, "centre_eV": null, "lower_mark_eV": null, "upper_mark_eV": -2.6}, "U 5f": {"electrons_per_atom": 2.9, "centre_eV": -1.4, "lower_mark_eV": -3.2, "upper_mark_eV": -0.5}, "V 3d": {"electrons_per_atom": 3.7, "centre_eV": -1.43, "lower_mark_eV": -4.4, "upper_mark_eV": -0.2}, "S 3p": {"electrons_per_atom": 4.8, "centre_eV": -3.39, "lower_mark_eV": -4.8, "upper_mark_eV": -2.2}}, "shares_within_0.3_eV_of_the_valence_band_top_percent": {"V 3d": 82, "S 3p": 11, "U 5f": 4, "U 6d": 1, "the rest": 2}, "shares_within_0.3_eV_of_the_conduction_band_bottom_percent": {"U 5f": 55, "S 3p": 22, "V 3d": 18, "the rest": 4}, "shares_of_the_highest_filled_state_percent": {"V 3d": 84, "S 3p": 12, "U 5f": 1, "the rest": 2}, "shares_of_the_lowest_empty_state_percent": {"U 5f": 56, "V 3d": 20, "S 3p": 16, "the rest": 7}, "other_spins_edge_below_the_valence_band_top_eV": 1.66, "other_spins_edge_above_the_conduction_band_bottom_eV": 0.59, "top_and_bottom_have_opposite_spins": false}, "structure": {"cell": {"a": 6.437, "b": 11.147, "c": 6.951, "beta": 108.06}, "sites": [["Na", "2a", 0, 0, 0], ["Na", "4g", 0, 0.3354, 0], ["U", "2d", 0, 0.5, 0.5], ["V", "4h", 0, 0.1668, 0.5], ["S", "4i", 0.2213, 0, 0.7153], ["S", "8j", 0.2471, 0.3247, 0.7149]], "relaxed_in": "r²SCAN", "starting_structure": "a calculated one from the Alexandria database"}, "ground_state": {"method": "r²SCAN", "program": "our DFT code", "energy_above_hull_meV_per_atom": 0, "magnetic_order": "ferromagnetic", "kind_of_order_is_decided_in_this_method": false}, "notes_on_the_results": {"notes": ["Part of U 6d lies far down, among the s bands, which pull its lower mark down to −13.2 eV, and can pull its centre too, which comes out at −5.66 eV, so neither is given as a value.", "Energies are from the valence-band top, and states are counted down to −12 eV, or −17 for U 6d, V 3d and S 3p. A shell may have gaps between its marks, so its centre is a mean and needn't be a level. Weight in a distant band can pull a mark far out, and the centre too.", "The remaining notes are on the crystal's structure and ground state.", "The magnetic order is undecided, since the lowest states are too close to rank with confidence."]}, "run_times": {"this_property": ["Our DFT code, r²SCAN single point with density of states (12 atoms, 180 k-points, 1,089-point k-mesh for the density of states, spin-polarised): 2.4 min on 16 vCPUs (Intel Xeon)."]}}